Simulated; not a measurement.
{"formula": "Ba2PtAu2", "space_group": "C2/m", "property": "plasma frequency and Fermi velocity", "method": {"name": "r²SCAN", "program": "The DFT code and BoltzTraP2 26.3.1", "known_error": "In our tests on 28 metals, its plasma frequencies missed the measured ones by 13% in the median and were mostly too high, most of all in the magnets Fe and FeSn, at 1.7 and 2.6 times the measured."}, "notes": ["BoltzTraP2 interpolated the bands from 1690 irreducible k-points. The sums over the Fermi surface are at 300 K, without spin–orbit coupling. The plasma frequency is Drude's, unscreened. All electrons are taken to have one mean free path λ, which isn't calculated. Correlations that make electrons heavier are left out."], "structure": {"cell": {"a": 11.899, "b": 4.556, "c": 12.449, "beta": 117.62}, "sites": [["Ba", "4i", 0.0853, 0, 0.3872], ["Ba", "4i", 0.3041, 0, 0.8663], ["Pt", "4i", 0.426, 0, 0.1923], ["Au", "4i", 0.0398, 0, 0.9122], ["Au", "4i", 0.3665, 0, 0.3808]], "relaxed_in": "r²SCAN", "starting_structure": "a calculated one from the Alexandria database"}, "values": {"plasma_frequency_eV": 2.76, "rms_fermi_velocity_1e5_m_per_s": 4.75, "resistivity_times_mean_free_path_1e-16_ohm_m2": 32.3, "lowest_plasma_frequency_eV": 2.34, "highest_plasma_frequency_eV": 3.34, "resistivity_times_mean_free_path_along_best_axis_1e-16_ohm_m2": 22.7, "resistivity_times_mean_free_path_along_worst_axis_1e-16_ohm_m2": 46.0}, "ground_state": {"method": "r²SCAN", "program": "dft", "energy_above_hull_meV_per_atom": 40, "magnetic_order": "none"}, "notes_on_the_results": {"notes": ["The plasma frequency is 3.34 eV at 2° from c, 2.51 along b and 2.34 at 2° from the normal to the bc plane, with a root mean square of 2.76. On their own k-mesh, these sums have 0.39 states per eV and atom at the Fermi level.", "The resistivity times λ is 22.7 × 10⁻¹⁶ Ω m² at 6° from c, 36.8 along b and 46.0 at 6° from the normal to the bc plane, with a harmonic mean of 32.3."]}, "run_times": {"this_property": ["r²SCAN single point with band energies, 8 runs (10 atoms, 196 k-points): from 17 s (bands at 82 k-points) to 45 s (bands at 845 k-points) on 16 vCPUs (AMD EPYC), summing to 4.3 min.", "BoltzTraP2, band interpolation and Boltzmann transport, 4 runs (10 atoms, 5 bands): from 3 s (82 irreducible k-points) to 10 s (1,690 irreducible k-points) on 4 vCPUs (AMD EPYC), summing to 20 s.", "Together these used 70 vCPU-minutes."]}}